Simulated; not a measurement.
{"formula": "Tl3Pu2SbSe6", "space_group": "C2/m", "property": "magnetic ordering temperature, exchange couplings and magnons", "method": {"name": "r²SCAN linear response, with a classical Monte Carlo", "program": "The DFT code and UppASD 6.0.2", "known_error": "Our tests had too few crystals with such spins to give its error."}, "notes": ["These values belong to the calculated collinear order, which may well not be the real one, and another order would have others.", "The spins are turned slightly, with all the electrons free to relax, and the energy is mapped on E = −Σ J e·e over pairs of unit vectors, so a positive J favours parallel spins.", "The response is on a k-mesh of 54 points, with 252 empty bands and a smearing of 0.05 eV.", "The Curie–Weiss temperature is much rougher than an ordering temperature, and can have the wrong sign where couplings compete.", "With the same couplings, quantum spins S would have mean-field and Curie–Weiss temperatures (S + 1)/S times as large as these classical ones.", "The remaining notes are on the crystal's structure and ground state.", "A partly filled 5f shell has several states in r²SCAN, and a calculation can end in one that is up to 0.1 eV per atom above the lowest, with another gap and another ranking of the magnetic orders.", "r²SCAN puts the filled 5f levels of plutonium too high and the empty ones too low, so the real gap may be much wider than r²SCAN's.", "The ground state's band edges weren't searched for again with spin–orbit coupling, so its gap with that may be too wide. The ground state's two gaps alone don't show whether spin–orbit coupling has inverted the bands.", "With spin–orbit coupling a gap in r²SCAN+rVV10 is usually too narrow, unless the bands are inverted, so it needn't be nearer the real one than the gap without.", "r²SCAN+rVV10 can choose the wrong magnetic order, or give one to a crystal that really has none."], "caution": "Some of these results are doubtful; see the notes after them.", "values": {"neel_temperature_K": null}, "structure": {"cell": {"a": 7.3, "b": 12.817, "c": 7.94, "beta": 108.24}, "sites": [["Tl", "2a", 0, 0, 0], ["Tl", "4g", 0, 0.3301, 0], ["Pu", "4h", 0, 0.1661, 0.5], ["Sb", "2d", 0, 0.5, 0.5], ["Se", "4i", 0.2402, 0, 0.7116], ["Se", "8j", 0.2337, 0.3359, 0.7076]], "relaxed_in": "r²SCAN+rVV10", "starting_structure": "a calculated one from the Alexandria database"}, "ground_state": {"method": "r²SCAN+rVV10", "program": "dft", "energy_above_hull_meV_per_atom": 4, "magnetic_order": "antiferromagnetic"}, "notes_on_the_results": {"notes": ["Because of the f moments of Pu, none of the figures below is given as a value.", "In this calculation it is an insulator. Its spins are Pu 5.01 μB, with what they induce around them. Spin–orbit coupling is left out, and the functional describes the f moments of Pu badly, so what follows may be far from the truth.", "The chief couplings in meV, each with the first atom's number of such neighbours and how their spins lie: Pu–Pu +2.78 (2 at 4.24 Å, parallel), −1.34 (1 at 4.26 Å, opposed), −0.07 (4 at 7.93 Å, opposed). They are chosen by strength, number and nearness, and the strongest left out is Pu–Pu −0.38 (2 at 12.35 Å, opposed).", "All of one atom's couplings add up to: Pu +7.53 meV. In such a sum each counts as positive where it favours this order. The model fades them out between 7 and 14 Å, and each sum is of the faded ones, though the chief couplings are given whole. In the model, parallel spins lie 2.0 meV per spin above this order, with the structure held.", "In the model this order is stable against every small turn, so no spiral, canting or other order lies lower.", "In a classical Monte Carlo (UppASD) it orders at 16 K, against 29 K in mean field. The Curie–Weiss temperature is +14 K for these classical spins.", "Magnons, by UppASD's linear spin-wave theory without anisotropy: their band is 5.2 meV wide, and long waves travel at 0.83 km/s in the fastest direction and 0.39 in the slowest.", "In our tests this response put near neighbours' couplings up to about 4 meV too far in favour of the order that it started from. With couplings as weak as these, that can decide whether the order is stable, and raise its temperature and its magnons' energies and speeds.", "The remaining notes are on the crystal's structure and ground state.", "The ground state's moments on plutonium are the spins alone, without the orbital moments that spin–orbit coupling brings. The real moments on plutonium, and their order, may be quite different, or they may vanish."]}, "run_times": {"this_property": ["r²SCAN single point (24 atoms, 30 k-points, spin-polarised, light settings): 58 s on 16 vCPUs (Intel Xeon).", "r²SCAN single point with exchange couplings (24 atoms, 54 k-points, spin-polarised): 26 min on 32 vCPUs (Intel Xeon).", "UppASD, classical Heisenberg Monte Carlo temperature scan with the model's ground state and spin waves (4 spins and 120 couplings per cell, supercells of some thousands of spins): 44 s on 16 vCPUs (AMD EPYC).", "Together these used 14 vCPU-hours."]}}